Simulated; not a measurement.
{"formula": "C16H8O9Sn3", "space_group": "P-1", "property": "Mössbauer parameters", "of": {"nucleus": "119Sn"}, "method": {"name": "r²SCAN+rVV10", "program": "dft", "known_error": "In our tests its isomer shifts missed 27 measured ones by 0.12 mm/s on average, and its splittings were typically a quarter off, and too large for tin(II)."}, "notes": ["The parameters are for atoms at rest. Velocities are for the γ ray of 23.87 keV. The splitting has the sign of eQVzz, for the excited level's tabulated quadrupole moment Q of −132 mb (Stone, IAEA, INDC(NDS)-0833, 2021). A site's number counts its element's sites in the structure's order.", "The isomer shift is against CaSnO₃ or SnO₂, from the density at the nucleus by a straight line that is fitted to the measured shifts of 27 sites. How well it ranks similar crystals hasn't been tested.", "Spin–orbit coupling is left out, which can move the gradients at and beside Sn. In our tests it moved some heavy elements' by next to nothing, and Bi's in Bi₂Se₃ by over half.", "The remaining notes are on the crystal's structure and ground state.", "The gap in r²SCAN+rVV10 is typically 20 to 30% too narrow, by our tests."], "values": {"sites": {"Sn1": {"isomer_shift_mm_per_s": 3.25, "quadrupole_splitting_mm_per_s": 2.57, "Vzz_1e21_V_per_m2": -30.0, "asymmetry": 0.44, "Vzz_axis": "at 33° to its shortest bond (to O)"}, "Sn2": {"isomer_shift_mm_per_s": 3.25, "quadrupole_splitting_mm_per_s": 2.24, "Vzz_1e21_V_per_m2": -26.2, "asymmetry": 0.42, "Vzz_axis": "at 36° to its shortest bond (to O)"}, "Sn3": {"isomer_shift_mm_per_s": 3.29, "quadrupole_splitting_mm_per_s": 2.35, "Vzz_1e21_V_per_m2": -28.1, "asymmetry": 0.26, "Vzz_axis": "at 28° to its shortest bond (to O)"}}, "mean_isomer_shift_mm_per_s": 3.26}, "structure": {"cell": {"a": 6.882, "b": 7.076, "c": 18.974, "alpha": 84.28, "beta": 89.08, "gamma": 63.45}, "sites": [["Sn", "2i", 0.0089, 0.357, 0.2394], ["Sn", "2i", 0.3265, 0.0581, 0.7694], ["Sn", "2i", 0.4416, 0.5873, 0.2725], ["H", "2i", 0.0114, 0.6889, 0.4472], ["H", "2i", 0.1189, 0.6571, 0.5744], ["H", "2i", 0.2114, 0.149, 0.9279], ["H", "2i", 0.1789, 0.4307, 0.0162], ["H", "2i", 0.3148, 0.0179, 0.0547], ["H", "2i", 0.3694, 0.2005, 0.3817], ["H", "2i", 0.4191, 0.3796, 0.4814], ["H", "2i", 0.4439, 0.3402, 0.1161], ["C", "2i", 0.0075, 0.8237, 0.4708], ["C", "2i", 0.0564, 0.9291, 0.0716], ["C", "2i", 0.0574, 0.9829, 0.571], ["C", "2i", 0.0642, 0.8068, 0.5415], ["C", "2i", 0.1187, 0.8524, 0.1478], ["C", "2i", 0.1215, 0.0805, 0.9594], ["C", "2i", 0.1254, 0.9606, 0.6463], ["C", "2i", 0.1774, 0.0102, 0.0303], ["C", "2i", 0.1953, 0.6006, 0.8849], ["C", "2i", 0.3207, 0.4584, 0.0092], ["C", "2i", 0.3528, 0.5492, 0.9442], ["C", "2i", 0.4266, 0.1139, 0.4336], ["C", "2i", 0.452, 0.2143, 0.4893], ["C", "2i", 0.451, 0.7875, 0.3855], ["C", "2i", 0.4676, 0.4095, 0.0651], ["C", "2i", 0.4746, 0.8994, 0.4442], ["O", "2i", -0.0019, 0.7927, 0.1863], ["O", "2i", 0.0555, 0.5323, 0.8874], ["O", "2i", 0.1444, 0.1156, 0.6691], ["O", "2i", 0.1685, 0.789, 0.6844], ["O", "2i", 0.2085, 0.7115, 0.8288], ["O", "2i", 0.2795, 0.3716, 0.7499], ["O", "2i", 0.2933, 0.8419, 0.172], ["O", "2i", 0.3678, 0.891, 0.3252], ["O", "2i", 0.4842, 0.4099, 0.6057]], "relaxed_in": "r²SCAN+rVV10", "starting_structure": "a measured one from the Crystallography Open Database"}, "ground_state": {"method": "r²SCAN+rVV10", "program": "dft", "energy_above_hull_meV_per_atom": 220, "magnetic_order": "none"}, "notes_on_the_results": {"notes": ["By Löwdin's projections, Sn1's valence shell holds 1.74 s and 1.31 p electrons, of which the p orbital along the axis of Vzz holds 0.64 electrons, and the two across it 0.34 each on average; Sn2's valence shell holds 1.74 s and 1.31 p electrons, of which the p orbital along the axis of Vzz holds 0.62 electrons, and the two across it 0.34 each on average; Sn3's valence shell holds 1.74 s and 1.33 p electrons, of which the p orbital along the axis of Vzz holds 0.64 electrons, and the two across it 0.34 each on average. These counts move charge from anions to cations, so they compare only between sites with like neighbours, and to about 0.03 electron. In our tests such counts followed large changes of a gradient, but not always those of about 10%. In a few test crystals an s electron was worth about +3.6 mm/s of shift, and a p electron −0.4."]}, "run_times": {"this_property": ["r²SCAN+rVV10 single point with electric field gradients (72 atoms, 50 k-points): 42 s on 16 vCPUs (AMD EPYC).", "r²SCAN+rVV10 single point (72 atoms, 50 k-points): 1.8 min on 16 vCPUs (Intel Xeon).", "Together these used 40 vCPU-minutes."]}}